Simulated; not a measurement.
{"formula": "Ba2BiFeO6", "space_group": "Fm-3m", "property": "lattice thermal conductivity", "of": {"temperature_K": 300}, "method": {"name": "the phonons' Boltzmann equation with three-phonon, four-phonon and isotope scattering but none by spins, and wave-like tunnelling between branches, on forces from r²SCAN+U", "program": "The DFT code, phono3py 4.13 and FourPhonon 1.3, with our own scripts for the force constants", "known_error": "In our test of r²SCAN near 300 K on 44 crystals that are bonded in three dimensions, it lay typically 13% above single crystals' measured values and 50% above polycrystals', and one in ten was off by a factor of 2. None of those was a metal or a magnet, or held hydrogen."}, "notes": ["The crystal is taken as perfectly ordered, and any mixing of its elements on one kind of site, as in a solid solution, would usually lower the conductivity, and greatly if their masses differ widely.", "The conductivity is a mean over directions, for the perfect lattice as it is at 0 K, whether or not that survives to this temperature.", "The strongest bonds set the cubic forces' share, which says little of a loosely held atom.", "The carriers' medians are weighted by the heat that each mode carries, and that of the free path needn't be the product of the other two. These medians follow whichever modes still carry the heat, so more scattering can raise them.", "Branches are counted from the lowest at each wavevector.", "The phonons' mesh has 729 wavevectors, and a listed mode's share of the heat is that of all its equivalent wavevectors together. The modes nearest Γ also stand for the longer waves that the mesh misses, so their shares, and those of the lowest frequencies, depend on the mesh.", "Tunnelling between branches is in the conductivity, and is left out of the shares of the heat and of the medians.", "The heat capacity and the diffusivity too are the vibrations' alone.", "Wavevectors q are in the reciprocal axes of the conventional cell.", "The vibrations are calculated without spin–orbit coupling, which can shift them with such heavy atoms.", "The remaining notes are on the crystal's structure and ground state.", "In our tests on oxides, the gap in r²SCAN with a U missed measured ones by 0.5 eV on average, and was about as often too wide as too narrow.", "r²SCAN+U can choose the wrong magnetic order, or give one to a crystal that really has none."], "caution": "Some of these results are doubtful; see the notes after them.", "structure": {"cell": {"a": 8.266}, "sites": [["Ba", "8c", 0.25, 0.25, 0.25], ["Bi", "4a", 0, 0, 0], ["Fe", "4b", 0.5, 0.5, 0.5], ["O", "24e", 0.2554, 0, 0]], "relaxed_in": "r²SCAN+U (U = 2.5 eV on Fe)", "starting_structure": "a calculated one from the Alexandria database"}, "values": {"conductivity_W_per_m_K": 5.3, "isotopically_pure_conductivity_W_per_m_K": 5.3, "conductivity_in_100_nm_grains_W_per_m_K": 4.0, "frequency_below_which_heat_is_carried_in_100_nm_grains_cm-1": {"50%": 103, "90%": 293}, "percent_of_heat_by_the_lowest_three_branches_in_100_nm_grains": 48, "lattice_thermal_diffusivity_mm2_per_s": 2.1, "isochoric_heat_capacity_MJ_per_m3_K": 2.51, "heat_carriers": {"median_free_path_nm": 15, "median_speed_km_per_s": 3.0, "median_lifetime_ps": 6.3, "percent_of_heat_capacity_that_carries_half_the_heat": 1.5}, "frequency_below_which_heat_is_carried_cm-1": {"50%": 76, "90%": 268}, "percent_of_heat_by_frequency_cm-1": {"0 to 50": 36, "50 to 100": 25, "100 to 150": 12, "150 to 200": 10, "200 to 250": 4, "250 to 300": 6, "300 to 350": 3, "over 350": 4}, "percent_of_heat_by_branch": {"1": 16, "2": 19, "3": 25, "4": 1, "5": 1, "6": 1, "7 to 30": 37}, "modes_that_carry_the_most_heat": [{"branch": 3, "at": "q = (1/9, 1/9, 1/9)", "equivalent_wavevectors": 8, "frequency_cm-1": 46, "speed_km_per_s": 5.7, "lifetime_ps": 28, "percent_of_heat": 10.9}, {"branch": 3, "at": "q = (1/3, 1/9, 1/9)", "equivalent_wavevectors": 24, "frequency_cm-1": 81, "speed_km_per_s": 4.5, "lifetime_ps": 7.9, "percent_of_heat": 4.1}, {"branch": 3, "at": "q = (2/9, 2/9, 0)", "equivalent_wavevectors": 12, "frequency_cm-1": 71, "speed_km_per_s": 4.9, "lifetime_ps": 11, "percent_of_heat": 3.8}, {"branch": 3, "at": "q = (2/9, 0, 0)", "equivalent_wavevectors": 6, "frequency_cm-1": 50, "speed_km_per_s": 5.3, "lifetime_ps": 15, "percent_of_heat": 3.6}, {"branch": 2, "at": "q = (2/9, 0, 0)", "equivalent_wavevectors": 6, "frequency_cm-1": 30, "speed_km_per_s": 3.2, "lifetime_ps": 39, "percent_of_heat": 3.4}, {"branch": 1, "at": "q = (2/9, 0, 0)", "equivalent_wavevectors": 6, "frequency_cm-1": 30, "speed_km_per_s": 3.2, "lifetime_ps": 39, "percent_of_heat": 3.4}, {"branch": 2, "at": "q = (2/9, 2/9, 0)", "equivalent_wavevectors": 12, "frequency_cm-1": 43, "speed_km_per_s": 3.1, "lifetime_ps": 20, "percent_of_heat": 2.8}, {"branch": 2, "at": "q = (1/3, 1/9, 1/9)", "equivalent_wavevectors": 24, "frequency_cm-1": 48, "speed_km_per_s": 2.8, "lifetime_ps": 13, "percent_of_heat": 2.7}], "heat_capacity_weighted_anharmonic_linewidth_percent_of_frequency": 3.0, "cubic_forces_at_classical_thermal_displacements_percent_of_harmonic": 18, "four_phonon_percent_of_heat_carrying_phonons_scattering": 10, "tunnelling_percent_of_conductivity": 8}, "ground_state": {"method": "r²SCAN+U", "program": "dft", "energy_above_hull_meV_per_atom": 0, "magnetic_order": "antiferromagnetic"}, "notes_on_the_results": {"notes": ["The force constants were fitted to the forces in 26 randomly displaced supercells, without the long-range forces of Born charges, which couldn't be calculated.", "The forces are those of the antiferromagnetic state that was calculated, at 0 K. Its spins or orbitals then have less symmetry than the crystal, so the fit averages the force constants over their domains, and misses the harmonic forces by 2.6%. Heat that the spins carry is left out, and so is their scattering of phonons. That scattering would lower the lattice's part, above all where the spins are disordered. In our test at 300 K, MnF₂, MnO and MnTe, and NiO and Fe₂O₃ with a U, came out at 0.7 to 1.4 times their measured conductivities, but Cr₂O₃ at 3.4 times.", "The conductivity would be 12% higher without four-phonon scattering, and 1% lower in the relaxation-time approximation.", "Our own correction for the longest sound waves, which phono3py's mesh samples poorly, gives 12% of the conductivity.", "The grains' walls are taken to scatter every phonon. The conductivity in grains includes 0.41 W/(m K) of tunnelling, which was calculated again with the walls' scattering added to the modes' widths.", "Tunnelling isn't calculated again for the mean values without four-phonon scattering and with one isotope of each element, but is held at 0.41 W/(m K).", "By the fitted force constants, the lowest optical mode at Γ is 80 cm⁻¹, with 100% of its kinetic energy on O; and the lowest mode of the waves that double the cell, at L, is 80 cm⁻¹, moving the atoms mostly across the wavevector, with 63% of its kinetic energy on Ba and 29% on Bi. A mode can be low because its atoms are heavy, so these shares needn't show which atom is held most loosely.", "A separate calculation of its harmonic spectrum, by frozen waves, found no imaginary mode at its own wavevectors.", "The remaining notes are on the crystal's structure and ground state.", "In its magnetic order, a distortion strains the crystal by up to 0.2%, which is averaged out in the structure that is given."]}, "run_times": {"this_property": ["Drawing of randomly displaced supercells: 1 s on 4 vCPUs (Intel Xeon).", "r²SCAN+U single point, 30 runs (spin-polarised): from 61 s (80 atoms, 15 k-points) to 4.4 min (100 atoms, 36 k-points) on 16 vCPUs (AMD EPYC), summing to 62 min.", "PBEsol+U single point, 4 runs (20 atoms, 36 k-points, spin-polarised): from 10 s (light settings) to 15 s on 4 vCPUs (AMD EPYC), summing to 46 s.", "PBEsol+U single point (20 atoms, 300 k-points, spin-polarised): 12 s on 16 vCPUs (AMD EPYC).", "PBEsol+U search for the lowest filling of the orbitals, 2 runs (20 atoms, 8 k-points, spin-polarised, light settings): 6 s each on 4 vCPUs (AMD EPYC).", "PBEsol+U relaxation (20 atoms, 150 k-points, spin-polarised, 5 steps): 22 s on 16 vCPUs (AMD EPYC).", "PBEsol+U single point with band energies, 4 runs (20 atoms, 300 k-points, spin-polarised): from 13 s (bands at 10 k-points) to 32 s (bands at 271 k-points) on 16 vCPUs (AMD EPYC), summing to 87 s.", "phono3py and FourPhonon, phonon Boltzmann transport with three-phonon scattering and randomly sampled four-phonon processes, after a fit of force constants to given forces (10 atoms, 729 three-phonon q-points): 83 s on 16 vCPUs (AMD EPYC).", "Together these used 18 vCPU-hours."]}}